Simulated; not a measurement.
{"formula": "CdNbO3F", "space_group": "P2_1/m", "property": "refractive index and optical absorption", "method": {"name": "r²SCAN by independent particles, moved to HSE06's gap, without excitons, local fields, phonons or spin–orbit coupling", "program": "dft", "known_error": "In our tests on 54 crystals with direct gaps over 1.2 eV, it missed the refractive index measured below the gap by 3% on average, while Abbe numbers were about a quarter too high, and absorption near the edge was often only half the measured."}, "notes": ["The onsets share the error of HSE06's gap. In our tests on 35 oxides of early transition metals to which it gave over 4 eV, HSE06's gap was always wider than the measured one, mostly an edge of absorption, by 1.0 eV on average.", "Coordinates of k are in the reciprocal axes of the conventional cell.", "The remaining notes are on the crystal's structure and ground state.", "In a wide-gap oxide of Ti, V, Nb, Ta, Mo or W, the gap in r²SCAN is typically 0 to 15% below the measured edge of absorption, by our tests."], "values": {"refractive_index_at_long_wavelengths": 1.95, "electronic_permittivity": 3.79, "refractive_index_at_589_nm": 1.99, "refractive_index_at_589_nm_by_polarisation": {"nearly perpendicular to the bc plane": 1.92, "along b": 1.98, "at 9° from c": 2.07}, "birefringence_at_long_wavelengths": 0.141, "birefringence_at_589_nm": 0.15, "abbe_number": 33, "onset_of_direct_absorption_at_1_per_μm_eV": 5.51, "onset_above_band_gap_eV": 0.18, "onset_of_direct_absorption_at_10_per_μm_eV": 5.81, "direct_absorption_at_589_nm_per_μm": 0, "efficiency_of_an_ideal_solar_cell_0.5_μm_thick_by_direct_absorption_percent": 0.0}, "structure": {"cell": {"a": 6.658, "b": 3.746, "c": 7.091, "beta": 110.73}, "sites": [["Cd", "2e", 0.1358, 0.25, 0.2089], ["Nb", "2e", 0.3402, 0.25, 0.7925], ["O", "2e", 0.1023, 0.25, 0.8814], ["O", "2e", 0.2078, 0.25, 0.5287], ["O", "2e", 0.5768, 0.25, 0.134], ["F", "2e", 0.6456, 0.25, 0.7581]], "relaxed_in": "r²SCAN", "starting_structure": "a calculated one from the Open Quantum Materials Database"}, "ground_state": {"method": "r²SCAN", "program": "dft", "energy_above_hull_meV_per_atom": 17, "magnetic_order": "none"}, "notes_on_the_results": {"notes": ["Every transition is moved up by 1.12 eV, which makes the least direct gap 5.37 eV, as in HSE06. The band gap in HSE06 is 5.33 eV, and without phonons nothing is absorbed between the two.", "The transition across r²SCAN's least direct gap, at a point near k = (0.54, 0, −0.27), is forbidden or nearly so: its Kane energy 2|p|²/m is under 0.01 eV. The first transition at that point whose mean Kane energy is 1 eV or more lies 0.79 eV higher.", "Some polarisation reaches 1 per μm at 5.46 eV, and at 5.78 eV all of them do, a spread of 0.32 eV. The first polarisation lies along b and the last at 43° from c, 90° apart.", "Up to 12 eV, the mean ε₂, smoothed by 0.1 eV, has peaks of 5.4 at 6.5 eV and 4.2 at 10.4 eV.", "The remaining notes are on the crystal's structure and ground state.", "The crystal's relaxation began in space group P-1 with 12 atoms in the primitive cell, and ended within 0.03 Å of the higher symmetry of space group P2_1/m."]}, "run_times": {"this_property": ["HSE06 single point with band energies (12 atoms, 45 k-points, bands at 11 k-points): 17 s on 16 vCPUs (Intel Xeon).", "r²SCAN single point with independent-particle optics (12 atoms, 96 k-points, 24-point k-mesh for the optics, 105 bands, k·p interpolation between the k-points): 55 s on 4 vCPUs (Intel Xeon).", "r²SCAN single point with independent-particle optics (12 atoms, 96 k-points, 1 k-point for the optics, 32 empty bands): 22 s on 4 vCPUs (Intel Xeon).", "Together these used 9.7 vCPU-minutes."]}}